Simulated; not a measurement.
{"formula": "YSc5Mg4", "space_group": "P4/mmm", "property": "plasma frequency and Fermi velocity", "method": {"name": "r²SCAN", "program": "The DFT code and BoltzTraP2 26.3.1", "known_error": "In our tests on 28 metals, its plasma frequencies missed the measured ones by 13% in the median and were mostly too high, most of all in the magnets Fe and FeSn, at 1.7 and 2.6 times the measured."}, "notes": ["BoltzTraP2 interpolated the bands from 1400 irreducible k-points. The sums over the Fermi surface are at 300 K, without spin–orbit coupling, averaged over magnetic domains. The plasma frequency is Drude's, unscreened. All electrons are taken to have one mean free path λ, which isn't calculated. Correlations that make electrons heavier are left out.", "These are the figures of the magnetic order that is given, and can change much with that order."], "caution": "The crystal's structure or ground state is in some doubt; see the notes after the results.", "values": {"plasma_frequency_eV": 2.31, "rms_fermi_velocity_1e5_m_per_s": 2.34, "resistivity_times_mean_free_path_1e-16_ohm_m2": 24.1, "lowest_plasma_frequency_eV": 1.86, "highest_plasma_frequency_eV": 2.51, "resistivity_times_mean_free_path_along_best_axis_1e-16_ohm_m2": 21.4, "resistivity_times_mean_free_path_along_worst_axis_1e-16_ohm_m2": 31.9, "spin_polarisation_of_current_percent": -7}, "structure": {"cell": {"a": 3.57, "c": 19.235}, "sites": [["Y", "1a", 0, 0, 0], ["Sc", "1d", 0.5, 0.5, 0.5], ["Sc", "2h", 0.5, 0.5, 0.1209], ["Sc", "2h", 0.5, 0.5, 0.3105], ["Mg", "2g", 0, 0, 0.2162], ["Mg", "2g", 0, 0, 0.4052]], "relaxed_in": "r²SCAN", "starting_structure": "a calculated one from the Alexandria database"}, "ground_state": {"method": "r²SCAN", "program": "dft", "energy_above_hull_meV_per_atom": 34, "magnetic_order": "ferrimagnetic", "kind_of_order_is_decided_in_this_method": false}, "notes_on_the_results": {"notes": ["The plasma frequency is 2.51 eV in the ab plane and 1.86 along c, with a root mean square of 2.31.", "The resistivity times λ is 21.4 × 10⁻¹⁶ Ω m² in the ab plane and 31.9 along c, with a harmonic mean of 24.1.", "The mean plasma frequency is 1.57 eV for the majority spin and 1.69 eV for the minority spin, which add in squares. In these sums the two spins have 0.47 and 0.45 states per eV and atom, with root-mean-square velocities of 2.24 and 2.44 × 10⁵ m/s. With one relaxation time, the current's spin polarisation is 7%, in favour of the minority spin.", "The remaining notes are on the crystal's structure and ground state.", "DFT often gives a metal weak moments that the real one lacks, so this one's may not be real.", "In its magnetic order, a distortion strains the crystal by up to 0.6%, which is averaged out in the structure that is given."]}, "run_times": {"this_property": ["r²SCAN single point with band energies, 11 runs (20 atoms, 200 k-points, spin-polarised): from 1.7 min (bands at 42 k-points) to 3.6 min (bands at 546 k-points) on 16 vCPUs (AMD EPYC), summing to 33 min.", "BoltzTraP2, band interpolation and Boltzmann transport, 5 runs (20 atoms): from 4 s (35 bands, 96 irreducible k-points) to 28 s (35 bands, 1,400 irreducible k-points) on 4 vCPUs (AMD EPYC), summing to 50 s.", "Together these used 8.9 vCPU-hours."]}}